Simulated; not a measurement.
{"formula": "Sr8SbP4", "space_group": "C2/m", "property": "magnetic ground state among collinear orders", "method": {"name": "r²SCAN+rVV10", "program": "dft", "known_error": "On metals with no moment on V to Ni or in an f shell in our tests, it told rightly whether a magnet has a net moment or is an antiferromagnet in 4 of 7, gave moments to 7 of 18 that have no magnetic order, and made weak magnets' moments several times too large. Its competing phases and elements may have used any of our builds. Put on one zero, their energies agreed within 0.13 meV per atom in nine of ten, but about one magnetic run in fifty ended in another state."}, "notes": ["The values with spin–orbit coupling rest on a further run, with no atom moved and the spins started along c. All the others leave it out.", "The polarisation is averaged over about 0.1 eV."], "caution": "Some of these results are doubtful; see the notes after them.", "values": {"magnetic_order": "ferromagnetic", "kind_of_order_is_decided_in_this_method": false, "net_moment_μB_per_formula_unit": 0.86, "magnetisation_T": 0.019, "spin_polarisation_at_fermi_level_percent": 52, "with_spin_orbit": {"net_spin_moment_μB_per_formula_unit": 0.95}, "without_it_on_the_same_k_points": {"net_spin_moment_μB_per_formula_unit": 0.95}, "list_of_orders": [{"order": "parallel spins", "energy_meV_per_magnetic_atom": 0}, {"order": "no moments", "energy_meV_per_magnetic_atom": 9.4}]}, "structure": {"cell": {"a": 15.273, "b": 8.958, "c": 10.704, "beta": 133.61}, "sites": [["Sr", "4i", 0.0061, 0, 0.6928], ["Sr", "4i", 0.473, 0, 0.6612], ["Sr", "8j", 0.2324, 0.2262, 0.1661], ["Sb", "2a", 0, 0, 0], ["P", "4h", 0, 0.2561, 0.5], ["P", "4i", 0.281, 0, 0.001]], "relaxed_in": "r²SCAN+rVV10", "starting_structure": "a calculated one from the Alexandria database"}, "ground_state": {"method": "r²SCAN+rVV10", "program": "dft", "energy_above_hull_meV_per_atom": 138}, "notes_on_the_results": {"notes": ["By their coarse meshes of k-points, the list's energies can be several meV off.", "The magnetic order is undecided, since no order with opposed spins was tried. The values are for parallel spins. The moment lies between the atoms. DFT often gives a metal weak moments that the real one lacks, so this one's may not be real.", "This is the lowest state found from two collinear starts. The list's distances and energies, per magnetic atom, are from rougher runs with fewer k-points, on the structure relaxed from parallel spins. With the two compared states relaxed and with the full k-points, the best other state lies 9.6 meV per magnetic atom higher. Most of the moment lies outside the spheres of the atoms that count as magnetic, so these energies aren't couplings between those atoms' spins. The atoms that count as magnetic here are 1/4 of the Sr, all of the Sb and all of the P."]}}